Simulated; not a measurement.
{"formula": "BaIrO3", "space_group": "Pm-3m", "property": "sound speeds, the Debye temperature, and rough estimates of the thermal conductivity", "method": {"name": "Christoffel's equation for sound, starting from the crystal as relaxed in rev-vdW-DF2", "program": "VASP 6.6.1", "run_in": "rev-vdW-DF2", "by_quantity": ["Debye temperature, longitudinal speed of sound, transverse speed of sound: rev-vdW-DF2, from the elastic constants"], "in_general": "The elastic constants, from strained cells in the ground state's own method, give the speeds and the Debye temperature. Cahill's model gives the conductivity of a glass, and Slack's formula a rough one for the crystal, with no scattering calculated and the anharmonicity guessed from Poisson's ratio. In our test on 51 measured crystals, with r²SCAN's elastic constants, Slack's was typically off by a factor of 2.6, either way. The ground state's own program gives the stresses. Our own scripts fit the elastic constants to them, and apply the published formulas."}, "values": {"longitudinal_sound_speed_of_a_polycrystal_in_km/s": 5.28, "shear_sound_speed_of_a_polycrystal_in_km/s": 2.7, "Debye_mean_of_the_sound_speeds_in_km/s": 3.02, "highest_sound_speed_in_any_direction_in_km/s": 5.36, "lowest_sound_speed_in_any_direction_in_km/s": 2.55, "acoustic_impedance_of_a_polycrystal_in_MRayl": 50.4, "Debye_temperature_from_the_elastic_constants_in_K": 381, "least_lattice_thermal_conductivity_at_300_K_by_Cahill's_model_in_W/(m_K)": 0.95, "lattice_thermal_conductivity_at_300_K_by_Slack's_formula_in_W/(m_K)": null}, "structure": {"cell": {"a": 4.035}, "sites": [["Ba", "1a", 0, 0, 0], ["Ir", "1b", 0.5, 0.5, 0.5], ["O", "3c", 0, 0.5, 0.5]], "relaxed_in": "rev-vdW-DF2", "starting_structure": "a calculated one from the Materials Project"}, "notes_on_the_results": {"notes": ["Sound, from the elastic constants by VASP's rev-vdW-DF2: in a polycrystal 5.28 km/s lengthwise and 2.70 in shear, from a bulk modulus of 174 GPa, a shear modulus of 69.6 GPa and a density of 9.55 g/cm³. Its acoustic impedance is 50.4 MRayl.", "The three waves' speeds in km/s are 5.18, 2.81 and 2.81 along a. Over all directions they range from 2.55 to 5.36.", "Debye temperature: 381 K, from a mean speed of 3.02 km/s, which is over the single crystal's directions and weights the slowest waves most.", "Cahill's model gives 0.95 W/(m K) at 300 K for the conductivity that its lattice would have as a glass, which is roughly the least that it could have.", "In rev-vdW-DF2 it is a metal, whose electrons carry and scatter heat, so Slack's estimate is left out."]}, "run_times": {"this_calculation": ["The learned potential PET-OMat, finite-difference Hessian to precondition DFT's relaxation, 2 runs (5 atoms): 1 s each on 4 vCPUs (AMD EPYC).", "VASP, rev-vdW-DF2 relaxation in a fixed cell for the elastic constants, 2 runs (5 atoms, 17×17×17 k-mesh, 1 step): 4.6 to 6.5 min each on 16 vCPUs.", "Together these used 3.0 vCPU-hours."]}}